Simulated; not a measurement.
{"formula": "Sr3Mg4In4", "space_group": "Immm", "property": "orbital make-up of the electronic states", "method": {"name": "r²SCAN, with Löwdin's projections of the states", "program": "our DFT code", "known_error": "In our tests on 61 crystals, our DFT code and VASP agreed within 0.05 eV on a centre and 1 point on a share nine times in ten, but another choice of orbitals often changes a share by 10 to 60% of itself, and typically moves a centre by 0.1 eV, or by 0.3 for an early metal's d and 0.7 for a metal's p."}, "notes": ["Our DFT code projects the states on free atoms' orbitals, made orthogonal by Löwdin's method, and our own script averages over energy, so counts and shares are approximate.", "A shell's centre is the mean energy of the middle 80% of its filled states, over all its element's atoms, and its marks are the means around their 10% and 90% points. Its count includes its share of the bonds, so a formally empty shell has one too.", "Energies are from the Fermi level, and states are counted down to −17 eV. A shell may have gaps between its marks, so its centre is a mean and needn't be a level. Weight in a distant band can pull a mark far out, and the centre too.", "Densities of states are of both spins, and are converged to about 5%, except beside narrow peaks and in dips. Those at the Fermi level are averaged over about 0.1 eV, so beside a steep edge they take in its tail.", "The rest of the states lies in shells that aren't named, such as most elements' outer s, or in no orbital, as between the atoms. Most metals' empty p shells aren't projected on, so their neighbours' counts and shares take in part of that weight.", "The empty d shell of Sr is projected on for the shares, and not for the counts.", "The d shell of Sr is wide enough to take in part of the neighbours' states, so its weight at the Fermi level can be too high.", "These states are calculated without spin–orbit coupling, which would split In 5p."], "structure": {"cell": {"a": 4.87, "b": 8.136, "c": 16.284}, "sites": [["Sr", "2a", 0, 0, 0], ["Sr", "4j", 0.5, 0, 0.3747], ["Mg", "8l", 0, 0.3096, 0.3272], ["In", "4h", 0, 0.1829, 0.5], ["In", "4i", 0, 0, 0.2193]], "relaxed_in": "r²SCAN", "starting_structure": "a calculated one from the Alexandria database"}, "values": {"filled_shells": {"In 5s": {"electrons_per_atom": 1.6, "centre_eV": -5.34, "lower_mark_eV": -6.6, "upper_mark_eV": -2.3}, "In 5p": {"electrons_per_atom": 3.4, "centre_eV": -1.39, "lower_mark_eV": -3.6, "upper_mark_eV": -0.2}}, "states_at_the_fermi_level_per_eV_per_atom": 0.57, "mean_states_per_eV_per_atom_in_ranges_from_the_fermi_level": {"−1.5 to 0 eV": 0.62, "−0.3 to 0 eV": 0.7, "0 to 0.3 eV": 0.51, "0 to 1.5 eV": 0.32}, "shares_at_the_fermi_level_percent": {"In 5p": 61, "Sr 4d": 30, "In 5s": 1, "the rest": 8}, "states_at_the_fermi_level_per_eV_per_atom_of_its_element": {"Sr 4d": 0.63, "In 5s": 0.018, "In 5p": 0.94}}, "ground_state": {"method": "r²SCAN", "program": "our DFT code", "energy_above_hull_meV_per_atom": 13, "magnetic_order": "none"}, "notes_on_the_results": {"notes": ["Within 1.5 eV of the Fermi level the density of states, per eV and atom and averaged over about 0.1 eV, is highest (0.78) at −0.65 eV. It stays above half of that from −1.48 to +0.38 eV. Within 1.5 eV of the Fermi level it is lowest (0.19) at +1.00 eV."]}, "run_times": {"this_property": ["Our DFT code, r²SCAN single point with density of states, 2 runs (11 atoms, 8×8×8 k-mesh, 14×14×14 k-mesh for the density of states): 65 to 78 s each on 16 vCPUs (AMD EPYC).", "Of these, the runs added for the analysis of the shells (methods run: r²SCAN) used 21 vCPU-minutes.", "Of these, the runs added for the analysis of the Fermi level (methods run: r²SCAN) used 17 vCPU-minutes.", "A calculation may also rest on runs that weren't added for it."]}}